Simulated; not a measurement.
{"formula": "Er", "space_group": "P6_3/mmc", "property": "the elastic constants, and the bulk, shear and Young's moduli", "method": {"name": "small strains, starting from the crystal as relaxed in LDA", "program": "our DFT code", "run_in": "LDA", "as_run": ["Our DFT code strained the relaxed crystal, in LDA."], "in_general": "The cell is strained slightly along each independent direction, its atoms are relaxed, and the elastic constants are read from the stresses, in the ground state's own method and magnetic order. The moduli are Hill's means for a dense polycrystal at 0 K. They say how a perfect crystal gives at first, and nothing of when it yields or breaks. Our DFT code, VASP or ABINIT gives the forces and stresses, and our own scripts fit the constants to them. Outside our DFT code they also relax the atoms, and they correct VASP's stress for its cutoff.", "caveats": ["Our PAW files hold the 4f electrons of Er in the core, as those of a trivalent ion, so its 4f moments and levels are left out unless a method treats that shell by name."]}, "notes": ["Our DFT code strained the relaxed crystal, in LDA."], "values": {"bulk_modulus_in_GPa": 48, "shear_modulus_in_GPa": 29, "Young's_modulus_in_GPa": 73}, "structure": {"cell": {"a": 3.444, "c": 5.365}, "sites": [["Er", "2c", "1/3", "2/3", 0.25]], "relaxed_in": "LDA", "starting_structure": "a measured one from the Crystallography Open Database"}, "notes_on_the_results": {"notes": ["Elastic constants in GPa (atoms relaxed under strains of about 2%, x along a and y in the plane of a and b): C₁₁ = 82.1, C₁₂ = 22.6, C₁₃ = 31.2, C₃₃ = 99.8, C₄₄ = 28.7.", "A polycrystal, by Hill's mean: bulk modulus 47.8 GPa, shear modulus 29.3 GPa, Young's modulus 73.0 GPa, Poisson's ratio 0.25."]}, "run_times": {"this_calculation": ["Our DFT code, LDA relaxation in a fixed cell for the elastic constants, 2 runs (2 atoms, 8,640 k-points, 1 step): 3 s each on 4 vCPUs (AMD EPYC).", "Our DFT code, LDA relaxation in a fixed cell for the elastic constants, 2 runs (2 atoms, 8,640 k-points, 3 steps): 32 to 47 s each on 16 vCPUs (AMD EPYC).", "Together these used 21 vCPU-minutes."]}}